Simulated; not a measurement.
{"formula": "FeRh4Pt5", "space_group": "Pmmm", "property": "plasma frequency and Fermi velocity", "method": {"name": "r²SCAN", "program": "The DFT code and BoltzTraP2 26.3.1", "known_error": "In our tests on 28 metals, its plasma frequencies missed the measured ones by 13% in the median and were mostly too high, most of all in the magnets Fe and FeSn, at 1.7 and 2.6 times the measured."}, "notes": ["BoltzTraP2 interpolated the bands from 12250 irreducible k-points. The sums over the Fermi surface are at 300 K, without spin–orbit coupling. The plasma frequency is Drude's, unscreened. All electrons are taken to have one mean free path λ, which isn't calculated. Correlations that make electrons heavier are left out.", "These are the figures of the magnetic order that is given, and can change much with that order.", "The remaining notes are on the crystal's structure and ground state.", "r²SCAN puts the magnetic metals Cr, Fe and Co too low in energy beside many of their compounds, so one that has been made can seem unstable, most of all where that element is among its competing phases.", "The magnetic orders were compared without spin–orbit coupling, which is strong on Rh, and can change which is lowest.", "r²SCAN can give a metal moments that are too large, or that the real one lacks, and can choose the wrong order."], "caution": "The crystal's structure or ground state is in some doubt; see the notes after the results.", "structure": {"cell": {"a": 2.727, "b": 3.872, "c": 13.698}, "sites": [["Fe", "1a", 0, 0, 0], ["Rh", "2q", 0, 0, 0.1987], ["Rh", "2q", 0, 0, 0.4005], ["Pt", "1h", 0.5, 0.5, 0.5], ["Pt", "2t", 0.5, 0.5, 0.0976], ["Pt", "2t", 0.5, 0.5, 0.2978]], "relaxed_in": "r²SCAN", "starting_structure": "a calculated one from the Alexandria database"}, "values": {"plasma_frequency_eV": 5.18, "rms_fermi_velocity_1e5_m_per_s": 3.27, "resistivity_times_mean_free_path_1e-16_ohm_m2": 7.02, "lowest_plasma_frequency_eV": 3.65, "highest_plasma_frequency_eV": 6.66, "resistivity_times_mean_free_path_along_best_axis_1e-16_ohm_m2": 4.51, "resistivity_times_mean_free_path_along_worst_axis_1e-16_ohm_m2": 13.7, "spin_polarisation_of_current_percent": -1}, "ground_state": {"method": "r²SCAN", "program": "dft", "energy_above_hull_meV_per_atom": 47, "magnetic_order": "ferromagnetic", "kind_of_order_is_decided_in_this_method": false}, "notes_on_the_results": {"notes": ["The plasma frequency is 6.66 eV along a, 4.78 along b and 3.65 along c, with a root mean square of 5.18.", "The resistivity times λ is 4.51 × 10⁻¹⁶ Ω m² along a, 7.56 along b and 13.7 along c, with a harmonic mean of 7.02.", "The mean plasma frequency is 3.64 eV for the majority spin and 3.68 eV for the minority spin, which add in squares. In these sums the two spins have 0.77 and 0.62 states per eV and atom, with root-mean-square velocities of 3.08 and 3.48 × 10⁵ m/s. With one relaxation time, the current's spin polarisation is 1%, in favour of the minority spin.", "The remaining notes are on the crystal's structure and ground state.", "The magnetic order is undecided, since the lowest states are too close to rank with confidence."]}, "run_times": {"this_property": ["r²SCAN single point with band energies, 62 runs (10 atoms, 576 k-points, spin-polarised): from 33 s (bands at 350 k-points) to 89 s (bands at 320 k-points) on 16 vCPUs, summing to 48 min.", "BoltzTraP2, band interpolation and Boltzmann transport, 4 runs (10 atoms): from 16 s (38 bands, 110 irreducible k-points) to 35 s (39 bands, 1,680 irreducible k-points) on 4 vCPUs, summing to 91 s.", "BoltzTraP2, band interpolation and Boltzmann transport, 2 runs (10 atoms, 40 bands): 2.2 min (4,550 irreducible k-points) and 12 min (12,250 irreducible k-points) on 32 vCPUs.", "Together these used 20 vCPU-hours."]}}